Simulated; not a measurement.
{"formula": "AgGa4S7", "space_group": "Pmn2_1", "property": "band gap", "method": {"name": "HSE06, without phonons or spin–orbit coupling", "program": "dft", "known_error": "We have no test on such magnets, and in our tests on 44 magnetic insulators of 3d metals HSE06 missed the measured gap by 0.7 eV on average."}, "notes": ["HSE06's band edges were sought on its k-mesh, at points where the ground state's bands lie at or near their edges, and where its own levels pointed to a narrower gap. So a place that symmetry doesn't fix is usually taken from those bands, and is only rough.", "Coordinates of k are in the reciprocal axes of the conventional cell.", "The remaining notes are on the crystal's structure and ground state.", "r²SCAN+rVV10 can choose the wrong magnetic order, or give one to a crystal that really has none."], "caution": "The crystal's structure or ground state is in some doubt; see the notes after the results.", "structure": {"cell": {"a": 14.248, "b": 6.572, "c": 6.139}, "sites": [["Ag", "2a", 0, 0.1663, 0], ["Ga", "4b", 0.1272, 0.6711, 0.1101], ["Ga", "4b", 0.2395, 0.8262, 0.5938], ["S", "2a", 0, 0.802, 0.9412], ["S", "4b", 0.1089, 0.6666, 0.4734], ["S", "4b", 0.143, 0.3603, 0.9491], ["S", "4b", 0.243, 0.1575, 0.4691]], "relaxed_in": "r²SCAN+rVV10", "starting_structure": "a calculated one from the Alexandria database"}, "values": {"band_gap_eV": 0.51, "gap_type": "direct", "valence_top_at": "near k = (0.5, 0.14, 0.5)", "conduction_bottom_at": "near k = (0.5, 0.14, 0.5)", "least_direct_gap_eV": 0.51, "sizes_of_the_largest_moments_within_atomic_spheres_μB": {"S": 0.24}}, "ground_state": {"method": "r²SCAN+rVV10", "program": "dft", "energy_above_hull_meV_per_atom": 133, "band_gap_eV": 0.05, "magnetic_order": "ferromagnetic", "kind_of_order_is_decided_in_this_method": false}, "notes_on_the_results": {"notes": ["Both edges belong to the minority spin.", "The remaining notes are on the crystal's structure and ground state.", "The magnetic order is undecided, since the lowest states are too close to rank with confidence."]}, "run_times": {"this_property": ["HSE06 single point with band energies, 3 runs (24 atoms, 18 k-points, spin-polarised): from 2.0 min (bands at 6 k-points) to 3.1 min (bands at 7 k-points) on 32 vCPUs (Intel Xeon), summing to 7.4 min.", "PBEsol+U single point (24 atoms, 9 k-points, spin-polarised): 26 s on 4 vCPUs (Intel Xeon).", "HSE06 single point (24 atoms, 18 k-points, spin-polarised): 43 s on 32 vCPUs (Intel Xeon).", "Together these used 4.3 vCPU-hours."]}}